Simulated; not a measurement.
{"formula": "Nb2AuGa", "space_group": "P4/mmm", "property": "optical response and colour of a metal", "method": {"name": "r²SCAN", "program": "dft", "known_error": "In our tests on 21 metals, its reflectance near 633 nm missed the measured one by 4 percentage points in the median, but by 19 to 28 in copper, TiN and AuAl₂, and in an earlier test by 38 in VN."}, "notes": ["The spectrum is that of independent particles, without local fields or spin–orbit coupling. The free electrons' damping isn't calculated, but taken as 0.1 eV. The transitions between bands are smeared by 0.1 eV, and their lifetimes, which would smooth peaks and dips, are left out.", "A reflectance is a flat surface's at normal incidence, and the colour is that of its mirror reflection in daylight. They and ε are means over polarisations. The film is free-standing and has that mean ε, and the sunlight is AM1.5G. The sphere is far smaller than the wavelength, and a value for a range is a mean over photon energy.", "r²SCAN puts the filled d bands of Au too high, so any transitions from them begin too low, in a true metal by some tenths of an eV.", "The lowest plasmon is taken as the first energy at which ε₁ rises through zero with an ε₂ under 2, or under 5 if that zero is sharp. The strongest peak of energy loss can lie far higher. Over 8 eV ε₁ often grazes zero, so the plasmon can be many eV wide, and another zero could have counted. Its energy hasn't been tested against measurement."], "structure": {"cell": {"a": 3.959, "c": 4.303}, "sites": [["Nb", "2e", 0, 0.5, 0.5], ["Au", "1a", 0, 0, 0], ["Ga", "1c", 0.5, 0.5, 0]], "relaxed_in": "r²SCAN", "starting_structure": "a calculated one from the Alexandria database"}, "values": {"unscreened_plasma_energy_of_free_electrons_eV": 5.26, "least_unscreened_plasma_energy_over_polarisations_eV": 4.25, "polarisation_of_plasmon_and_onset": "across c", "lowest_plasmon_eV": 14.6, "interband_onset_eV": null, "reflectance_percent": {"450 nm": 48, "550 nm": 52, "633 nm": 55, "650 nm": 56}, "permittivity_at_633_nm": {"ε1": -1.9, "ε2": 19}, "interband_ε2": {"0.5 eV": 95, "0.75 eV": 45, "1 eV": 29, "1.25 eV": 27, "1.5 eV": 24, "2 eV": 19, "3 eV": 15, "5 eV": 13}, "plasmonic_quality_−ε1/ε2_at_633_nm": 0.1, "colour_CIELAB": {"L*": 78, "a*": 0, "b*": 4, "C*": 4}, "sunlight_absorbed_by_an_opaque_piece_percent": 39, "daylight_through_a_10_nm_film_percent": 24, "width_of_hyperbolic_range_eV": 0.0, "absorption_of_a_small_sphere_in_water_um2_per_um3": {"400 to 700 nm": 15, "700 to 1350 nm": 5.0}, "mean_interband_ε2_from_800_to_2500_nm": 39}, "ground_state": {"method": "r²SCAN", "program": "dft", "energy_above_hull_meV_per_atom": 74, "magnetic_order": "none"}, "notes_on_the_results": {"notes": ["The free electrons' plasma energy is 5.26 eV (5.7 across c and 4.2 along c). The plasmon is given for light polarised across c, where the crystal conducts best. That polarisation's ε₁ first rises through zero at 2.72 eV, but with an ε₂ of 15 that is too damped to count as a plasmon. The lowest zero that is sharp, or has little loss, is the plasmon at 14.60 eV.", "For light polarised across c, the ε₂ of the transitions between bands is already over 1 at 0.3 eV, the lowest energy that is looked at, so no onset is given. A clear window, in which it stays under 1 just above the plasmon, is looked for only where the plasmon lies under 5 eV.", "The absorption of a small sphere of it in water has no strong, clear peak between 0.5 and 5 eV, but rises to 40 μm² per μm³ by 5 eV. The sphere's plasmon needs ε₁ near −3.5 and a small ε₂.", "From 4.94 eV to 6.88 eV, ε₁ is negative for one polarisation and positive for another, and that is the widest of several such stretches. But to count as hyperbolic it has to be larger in size than ε₂ in both, and no such range is 0.05 eV wide. Within that stretch it comes nearest at 6.08 eV, where ε is −5.1 + 11i across c and 4.3 + 9.0i along c."]}, "run_times": {"this_property": ["r²SCAN single point with independent-particle optics (4 atoms, 864 k-points, 61 bands, k·p interpolation between the k-points): 39 s on 4 vCPUs (AMD EPYC)."]}}